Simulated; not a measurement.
{"formula": "HoRhZn", "space_group": "Pnma", "property": "relaxed structure and formation energy", "method": {"name": "r²SCAN", "program": "our DFT code", "known_error": "On compounds of trivalent lanthanides with 4f in the core in our tests, it missed measured volumes by 1.5% and five formation enthalpies by 0.1 eV per atom on average. Its competing phases and elements may have used one too. Put on one zero, their energies agreed within 0.13 meV per atom in nine of ten, but about one magnetic run in fifty ended in another state."}, "notes": ["A learned potential took the relaxation's first steps, and DFT finished it. No distortion of lower symmetry was looked for, except any that an order of spins or orbitals brings, so the crystal may be unstable against one.", "The hull is built from a list of measured and predicted phases of these elements, in the same method. Most of those were relaxed by a learned potential and then loosely by DFT, which in a few left the potential's cell as it was.", "The states at the Fermi level are averaged over about 0.1 eV.", "The relaxed crystal is itself among the listed phases, one from the Materials Project.", "Ho is calculated as trivalent, with its 4f electrons held in the core, so their moment and levels are left out. Its PAW file is pslibrary's, regenerated with an added f projector that was set by agreement with VASP.", "Holding 4f in the core leaves false steps in formation energy from one lanthanide to the next. The energy above the hull mostly cancels these steps. A frozen 4f shell overstates the lanthanides' contraction. In our r²SCAN tests against measured cells, insulators' volumes were typically 2% too large with Pr or Nd and 1 to 2% too small with Dy to Tm, against 0.5% too large with Y, La or Lu."], "structure": {"cell": {"a": 6.869, "b": 3.984, "c": 8.011}, "sites": [["Ho", "4c", 0.0397, 0.25, 0.1843], ["Rh", "4c", 0.2548, 0.25, 0.8766], ["Zn", "4c", 0.1357, 0.25, 0.5633]], "relaxed_in": "r²SCAN", "before_relaxation": {"source": "a calculated one from the Materials Project", "space_group": "Pnma", "cell": {"a": 6.876, "b": 3.983, "c": 8.042}, "sites": [["Ho", "4c", 0.0392, 0.25, 0.1836], ["Rh", "4c", 0.2549, 0.25, 0.8758], ["Zn", "4c", 0.1361, 0.25, 0.5631]]}}, "values": {"formation_energy_eV_per_atom": -0.8, "energy_above_hull_meV_per_atom": 0, "band_gap_eV": 0.0, "states_at_fermi_level_per_eV_per_atom": 0.44, "unenhanced_sommerfeld_coefficient_mJ_per_K2_per_mol_of_atoms": 1.03, "density_g_per_cm3": 10.09, "volume_Å3_per_atom": 18.27, "magnetic_order_without_4f_moments": "none", "dimensions_of_bonding": 3, "is_polar": false, "nearest_neighbours_Å": {"Rh–Zn": 2.6, "Ho–Rh": 2.87}, "neighbours": {"Ho": "5 Rh (1 at 2.87, 2 at 2.88 and 2 at 2.89 Å), 6 Zn at 3.08 to 3.41 Å and 4 Ho (2 at 3.59 and 2 at 3.60 Å)", "Rh": "4 Zn (2 at 2.60, 1 at 2.64 and 1 at 2.66 Å) and 5 Ho (1 at 2.87, 2 at 2.88 and 2 at 2.89 Å)", "Zn": "4 Rh (2 at 2.60, 1 at 2.64 and 1 at 2.66 Å), 2 Zn at 2.91 Å and 6 Ho at 3.08 to 3.41 Å [distorted cuboctahedron]"}, "shortest_distances_of_other_pairs_Å": {"Rh–Rh": 3.98}, "lowest_mixture_of_other_formulas": [{"formula": "Ho2Rh2Zn", "space_group": "Immm", "share_of_atoms": 0.714, "formation_energy_eV_per_atom": -0.875, "structure_is_from": "Alexandria"}, {"formula": "HoRhZn4", "space_group": "F-43m", "share_of_atoms": 0.286, "formation_energy_eV_per_atom": -0.541, "structure_is_from": "OQMD"}], "energy_above_that_mixture_meV_per_atom": -21}, "notes_on_the_results": {"notes": ["The formation energy is relative to hcp Ho (taken without spin, though weak 5d moments would lower it by about 20 meV per atom), fcc Rh and hcp Zn.", "Another structure of this formula, in space group Pnma too but with its atoms arranged differently, lies 6 meV per atom above the crystal.", "No lower state came from starting with parallel or opposed spins."]}, "run_times": {"relaxation_and_ground_state": ["Our DFT code, r²SCAN single point, 10 runs (12 atoms): from 13 s (168 k-points, light settings) to 36 s (168 k-points, spin-polarised, light settings) on 4 vCPUs (AMD EPYC), summing to 4.1 min.", "Our DFT code, r²SCAN single point, 3 runs (spin-polarised, light settings): from 7 s (12 atoms, 168 k-points) to 21 s (24 atoms, 96 k-points) on 16 vCPUs (AMD EPYC), summing to 49 s.", "Our DFT code, r²SCAN relaxation (12 atoms, 168 k-points, 5 steps): 11 s on 16 vCPUs (AMD EPYC).", "Our DFT code, r²SCAN single point with band energies (12 atoms, 216 k-points, bands at 198 k-points): 15 s on 16 vCPUs (AMD EPYC).", "Together these used 36 vCPU-minutes."]}}